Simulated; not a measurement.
{"formula": "NiRuGaAl", "space_group": "Pmmm", "property": "orbital make-up of the electronic states", "method": {"name": "r²SCAN, with Löwdin's projections of the states", "program": "our DFT code", "known_error": "In our tests on 61 crystals, our DFT code and VASP agreed within 0.05 eV on a centre and 1 point on a share nine times in ten, but another choice of orbitals often changes a share by 10 to 60% of itself, and typically moves a centre by 0.1 eV, or by 0.3 for an early metal's d and 0.7 for a metal's p."}, "notes": ["Our DFT code projects the states on free atoms' orbitals, made orthogonal by Löwdin's method, and our own script averages over energy, so counts and shares are approximate.", "A shell's centre is the mean energy of the middle 80% of its filled states, over all its element's atoms, and its marks are the means around their 10% and 90% points. Its count includes its share of the bonds, so a formally empty shell has one too.", "Energies are from the Fermi level, and states are counted down to −12 eV, or −17 for Ga 4s, Ga 4p and Al 3p. A shell may have gaps between its marks, so its centre is a mean and needn't be a level. Weight in a distant band can pull a mark far out, and the centre too.", "Densities of states are of both spins, and are converged to about 5%, except beside narrow peaks and in dips. Those at the Fermi level are averaged over about 0.1 eV, so beside a steep edge they take in its tail.", "The rest of the states lies in shells that aren't named, such as most elements' outer s, or in no orbital, as between the atoms. Most metals' empty p shells aren't projected on, so their neighbours' counts and shares take in part of that weight."], "structure": {"cell": {"a": 3.032, "b": 4.068, "c": 4.091}, "sites": [["Ni", "1a", 0, 0, 0], ["Ru", "1g", 0, 0.5, 0.5], ["Ga", "1f", 0.5, 0.5, 0], ["Al", "1d", 0.5, 0, 0.5]], "relaxed_in": "r²SCAN", "starting_structure": "a calculated one from the Alexandria database"}, "values": {"filled_shells": {"Ni 3d": {"electrons_per_atom": 8.9, "centre_eV": -2.37, "lower_mark_eV": -4.0, "upper_mark_eV": -1.4}, "Ru 4d": {"electrons_per_atom": 7.6, "centre_eV": -2.97, "lower_mark_eV": -5.7, "upper_mark_eV": -1.2}, "Ga 4s": {"electrons_per_atom": 1.0, "centre_eV": -8.21, "lower_mark_eV": -10.5, "upper_mark_eV": -5.4}, "Ga 4p": {"electrons_per_atom": 2.2, "centre_eV": -4.7, "lower_mark_eV": -8.4, "upper_mark_eV": -1.7}, "Al 3p": {"electrons_per_atom": 2.1, "centre_eV": -4.75, "lower_mark_eV": -9.0, "upper_mark_eV": -1.7}}, "states_at_the_fermi_level_per_eV_per_atom": 0.24, "mean_states_per_eV_per_atom_in_ranges_from_the_fermi_level": {"−1.5 to 0 eV": 0.48, "−0.3 to 0 eV": 0.19, "0 to 0.3 eV": 0.36, "0 to 1.5 eV": 0.42}, "shares_at_the_fermi_level_percent": {"Ru 4d": 36, "Ni 3d": 29, "Ga 4p": 13, "Al 3p": 13, "Ga 4s": 1, "the rest": 9}, "states_at_the_fermi_level_per_eV_per_atom_of_its_element": {"Ni 3d": 0.27, "Ru 4d": 0.34, "Ga 4s": 0.006, "Ga 4p": 0.13, "Al 3p": 0.12}}, "ground_state": {"method": "r²SCAN", "program": "our DFT code", "energy_above_hull_meV_per_atom": 2, "magnetic_order": "none"}, "notes_on_the_results": {"notes": ["Within 1.5 eV of the Fermi level the density of states, per eV and atom and averaged over about 0.1 eV, is highest (1.19) at −1.45 eV. Within 1.5 eV of the Fermi level it is lowest (0.19) at −0.25 eV."]}, "run_times": {"this_property": ["Our DFT code, r²SCAN single point with density of states (4 atoms, 972 k-points, 5,632-point k-mesh for the density of states): 32 s on 4 vCPUs (AMD EPYC)."]}}